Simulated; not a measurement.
{"formula": "BaSrCaAu2", "space_group": "C2/m", "property": "Bader charges", "method": {"name": "r²SCAN, with Bader's analysis of the density", "program": "our DFT code", "known_error": "In our tests on over 100 crystals, our DFT code's and VASP's mean charges of an element differed by 0.01 e in the median, and by about 0.3 e at most, in perchlorates, where our DFT code's match a calculation with all the electrons."}, "notes": ["Sites are numbered by element in the order of the structure's list, and are given only where an element's atoms differ by 0.05 e or more.", "A Bader charge is not an oxidation state: in a salt it's usually smaller, and in an alloy it also counts how the atoms share the space.", "Our own script averages the atoms' charges, and gives any maximum of the density on a bond between two like atoms of a non-metal or metalloid to those atoms.", "Electrons between the atoms, as in an electride, count as an atom's unless the density has a maximum there.", "The values leave out spin–orbit coupling."], "values": {"mean_charges_e": {"Ba": 1.09, "Sr": 1.16, "Ca": 1.31, "Au": -1.78}, "charges_of_unlike_sites_e": {"Au1": -1.53, "Au2": -2.03}, "mean_basin_volumes_Å3": {"Ba": 36.3, "Sr": 29.2, "Ca": 17.2, "Au": 48.2}}, "structure": {"cell": {"a": 16.214, "b": 4.794, "c": 12.012, "beta": 129.93}, "sites": [["Ba", "4i", 0.0471, 0, 0.2294], ["Sr", "4i", 0.2626, 0, 0.8701], ["Ca", "4i", 0.3728, 0, 0.4563], ["Au", "4i", 0.2585, 0, 0.5898], ["Au", "4i", 0.4026, 0, 0.2301]], "relaxed_in": "r²SCAN", "starting_structure": "a calculated one from the Alexandria database"}, "ground_state": {"method": "r²SCAN", "program": "our DFT code", "energy_above_hull_meV_per_atom": 33, "magnetic_order": "none"}, "run_times": {"this_property": ["Our DFT code, r²SCAN single point with Bader charges (10 atoms, 300 k-points): 23 s on 16 vCPUs (AMD EPYC)."]}}